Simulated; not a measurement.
{"formula": "C4H6N14Ni", "space_group": "P-1", "property": "Bader charges", "method": {"name": "r²SCAN+rVV10, with Bader's analysis of the density", "program": "our DFT code", "known_error": "In our tests on over 100 crystals, our DFT code's and VASP's mean charges of an element differed by 0.01 e in the median, and by about 0.3 e at most, in perchlorates, where our DFT code's match a calculation with all the electrons."}, "notes": ["Sites are numbered by element in the order of the structure's list, and are given only where an element's atoms differ by 0.05 e or more.", "A Bader charge is not an oxidation state: in a salt it's usually smaller, and in an alloy it also counts how the atoms share the space.", "Our own script averages the atoms' charges, and gives any maximum of the density on a bond between two like atoms of a non-metal or metalloid to those atoms.", "The remaining notes are on the crystal's structure and ground state.", "r²SCAN makes azides too stable beside N₂. So an azide can seem stable though the real one would release energy by giving off N₂.", "Without a U, the gap in r²SCAN+rVV10 of a compound with moments on an open d shell can be several times too narrow.", "r²SCAN+rVV10 can choose the wrong magnetic order, or give one to a crystal that really has none."], "caution": "The crystal's structure or ground state is in some doubt; see the notes after the results.", "structure": {"cell": {"a": 6.519, "b": 8.875, "c": 9.25, "alpha": 75.61, "beta": 87.78, "gamma": 70.41}, "sites": [["Ni", "1a", 0, 0, 0], ["Ni", "1f", 0.5, 0, 0.5], ["C", "2i", 0.0176, 0.2259, 0.4282], ["C", "2i", 0.2228, 0.2474, 0.8751], ["C", "2i", 0.3238, 0.5264, 0.6579], ["C", "2i", 0.3872, 0.4763, 0.8237], ["N", "2i", 0.0521, 0.4681, 0.3547], ["N", "2i", 0.0916, 0.6136, 0.6248], ["N", "2i", 0.1272, 0.2644, 0.0964], ["N", "2i", 0.1115, 0.8906, 0.2217], ["N", "2i", 0.1273, 0.1835, 0.9905], ["N", "2i", 0.2181, 0.3747, 0.0486], ["N", "2i", 0.2257, 0.207, 0.44], ["N", "2i", 0.2415, 0.3595, 0.3933], ["N", "2i", 0.2636, 0.8904, 0.2854], ["N", "2i", 0.2782, 0.3663, 0.9094], ["N", "2i", 0.2959, 0.8659, 0.922], ["N", "2i", 0.3181, 0.881, 0.7931], ["N", "2i", 0.3363, 0.8895, 0.665], ["N", "2i", 0.419, 0.8803, 0.3527], ["H", "2i", 0.059, 0.8672, 0.55], ["H", "2i", 0.2525, 0.2107, 0.7716], ["H", "2i", 0.3428, 0.5828, 0.8715], ["H", "2i", 0.3681, 0.419, 0.611], ["H", "2i", 0.4106, 0.6088, 0.6026], ["H", "2i", 0.4364, 0.5861, 0.161]], "relaxed_in": "r²SCAN+rVV10", "starting_structure": "a measured one from the Crystallography Open Database"}, "values": {"mean_charges_e": {"Ni": 1.29, "C": 0.72, "N": -0.36, "H": 0.14}, "charges_of_unlike_sites_e": {"C1": 1.11, "C2": 1.11, "C3": 0.32, "C4": 0.34, "N1": -0.07, "N2": -0.88, "N3": -0.08, "N4": -0.24, "N5": -0.78, "N6": -0.06, "N7": -0.78, "N8": -0.08, "N9": -0.22, "N10": -0.88, "N11": -0.24, "N12": -0.21, "N13": -0.27, "N14": -0.28, "H1": 0.2, "H2": 0.2, "H3": 0.11, "H4": 0.11, "H5": 0.14, "H6": 0.11}, "mean_basin_volumes_Å3": {"Ni": 8.9, "C": 7.9, "N": 12.2, "H": 5.1}}, "ground_state": {"method": "r²SCAN+rVV10", "program": "our DFT code", "energy_above_hull_meV_per_atom": 362, "magnetic_order": "ferromagnetic", "kind_of_order_is_decided_in_this_method": false}, "notes_on_the_results": {"notes": ["The remaining notes are on the crystal's structure and ground state.", "The magnetic order is undecided, since the lowest states are too close to rank with confidence."]}, "run_times": {"this_property": ["Our DFT code, r²SCAN+rVV10 single point with Bader charges (50 atoms, 80 k-points, spin-polarised): 1.7 min on 16 vCPUs (AMD EPYC)."]}}